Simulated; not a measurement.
{"material": "amorphous Si₇₉Al₁₁B₁₀ oxide", "nominal_atomic_percent": {"Al": 3.8, "B": 3.45, "O": 65.46, "Si": 27.29}, "how_its_cells_were_made": "The learned potential PET-MAD-S 1.6 cooled 6 melts of about 100 atoms (starting temperature 4300 to 4500 K) at 120 K/ps, with its pressure corrected to DFT's, to 45% of their starting temperature, and then to 300 K in a few ps. VASP, in r²SCAN+rVV10 without spin, then relaxed each glass's atoms and volume at 0 K. Springs kept the hot anions from pairing. So fast a quench leaves more disorder than a real glass has, and the composition may really crystallise or unmix.", "cell": "Number 5 of 6. One cell's values scatter about the glass's.", "atoms_in_the_cell": {"Al": 3, "B": 3, "O": 65, "Si": 28}, "structure": {"method": "A learned potential's quench, last relaxed in r²SCAN+rVV10 by our DFT code.", "cubic_cell_side_angstrom": 11.056, "positions_angstrom": {"Al": [[6.55, 10.91, 8.28], [4.76, 1.42, 1.73], [7.42, 2.73, 1.44]], "B": [[4.21, 9.38, 7.44], [8.88, 4.31, 3.14], [3.39, 0.56, 7.16]], "O": [[5.73, 11.01, 1.08], [3.13, 5.73, 2.95], [7.8, 10.59, 10.23], [0.59, 1.33, 8.47], [9.59, 3.63, 4.1], [8.52, 8.12, 9.78], [10.38, 3.75, 9.16], [10.25, 1.45, 5.4], [3.31, 3.54, 4.44], [5.02, 9.34, 2.97], [1.71, 5.7, 0.67], [4.67, 3.31, 9.44], [1.25, 0.68, 3.93], [5.28, 9.75, 8.15], [6.47, 5.83, 1.53], [7.21, 2.25, 10.84], [8.19, 2.94, 6.21], [5.86, 8.31, 0.67], [9.9, 0.06, 3.17], [6.46, 6.49, 9.96], [8.65, 3.79, 1.93], [8.75, 8.4, 5.57], [6.45, 1.4, 7.5], [10.2, 8.39, 3.3], [1.63, 10.67, 10.24], [1.98, 6.53, 7.22], [5.87, 2.6, 2.15], [8.24, 7.58, 1.78], [3.56, 0.68, 2.68], [4.07, 8.09, 7.03], [3.87, 5.97, 5.49], [6.57, 7.4, 3.7], [1.63, 3.08, 10.24], [7.97, 1.49, 4.05], [3.57, 1.13, 8.41], [6.27, 4.06, 7.54], [5.6, 2.69, 5.43], [7.49, 9.98, 3.32], [10.64, 1.39, 10.59], [10.89, 9.94, 5.3], [4.32, 5.77, 8.19], [1.49, 10.24, 1.78], [5.73, 0.66, 9.8], [1.48, 8.21, 10.96], [4.21, 6.24, 0.48], [8.36, 5.54, 3.49], [1.4, 5.23, 5.0], [8.72, 5.73, 8.83], [10.25, 10.08, 9.35], [0.1, 7.39, 5.55], [3.23, 10.27, 7.05], [7.22, 7.5, 7.54], [3.39, 1.28, 6.0], [7.86, 10.06, 7.48], [9.66, 9.42, 0.76], [10.76, 5.37, 7.17], [3.71, 3.6, 7.03], [3.63, 9.55, 0.57], [1.55, 1.83, 1.53], [3.76, 1.64, 0.07], [0.13, 6.24, 9.69], [6.28, 9.16, 5.52], [7.98, 0.85, 1.52], [3.29, 3.81, 1.2], [10.62, 6.98, 1.13]], "Si": [[10.22, 8.52, 4.93], [2.93, 5.12, 4.46], [0.24, 2.52, 9.58], [9.06, 9.53, 10.3], [7.69, 6.96, 9.0], [8.31, 0.28, 3.02], [10.86, 0.27, 4.48], [9.02, 2.39, 4.95], [2.03, 9.64, 0.37], [3.13, 5.41, 1.36], [5.76, 6.71, 0.35], [4.49, 1.7, 9.58], [10.27, 5.31, 8.71], [7.42, 6.53, 2.65], [6.67, 2.73, 6.68], [9.73, 8.14, 1.79], [4.0, 2.75, 5.68], [7.52, 8.79, 6.57], [6.98, 0.67, 0.03], [4.76, 4.22, 8.09], [2.45, 2.65, 0.48], [6.33, 8.99, 3.91], [0.72, 6.78, 0.03], [0.78, 6.11, 6.23], [3.58, 6.59, 6.98], [1.97, 0.58, 2.51], [5.03, 9.51, 1.35], [0.25, 0.2, 9.63]]}}, "density": {"method": "The volume that VASP's r²SCAN+rVV10 gave after the learned potential's quench.", "known_error": "It was 4% from the measured density (root mean square) in 45 oxide glasses and dense films.", "g_per_cm3": 2.38}, "thermal_conductivity": {"method": "Calculated by the harmonic theory of Allen and Feldman, in r²SCAN+rVV10 without spin, by our plane-wave PAW DFT code. That relaxed the cell's atoms again at its volume, to 0.003 eV/Å, and found its force constants by perturbation theory, at 500 eV and Γ. They were interpolated to 4×4×4 wavevectors, with the long-ranged forces of the Born charges. A mode's diffusivity sums its couplings to the others by the heat flux, and we gave that sum's delta function a Gaussian's standard deviation of 1.6 meV, which is four spacings of the lower half of the modes. The modes have Bose–Einstein statistics, and the structure is frozen at every temperature. Anharmonicity, the long free paths of sound waves, any electrons' heat and a film's interfaces are left out.", "known_error": "It usually reads low, and it failed its check on films. For about 55 bulk oxide glasses at room temperature, it gave a median 0.8 of the measured value, and 0.65 to 1.1 for eight in ten. About a quarter of those were measured as diffusivities, which we multiplied by our own heat capacities. For 19 oxide and nitride films the median was 0.8 too, but that range was 0.5 to 1.6, and it predicted the changes between one laboratory's films no better than assuming none. In–Zn and In–Ga–Zn oxides read 0.45 to 0.75, and no oxide of Hf or Zr could be checked. Other temperatures are nearly unchecked, and the cold values can be much lower still, as Si₃N₄'s was at 100 K.", "at_300_k_w_per_m_k": 0.912, "along_x_y_and_z_at_300_k_w_per_m_k": [0.863, 1.04, 0.828], "by_temperature_w_per_m_k": {"100 K": 0.437, "150 K": 0.618, "200 K": 0.747, "250 K": 0.841, "300 K": 0.912, "400 K": 1.01, "500 K": 1.07, "600 K": 1.11}}, "dielectric_response": {"method": "Perturbation theory in r²SCAN+rVV10 by our DFT code, on a shifted 2×2×2 mesh, with the ions' part from the harmonic modes at Γ. One soft mode can dominate that part in a cell.", "known_error": "These weren't themselves checked against measurements. In 356 oxide cells both constants were a median 2% above those of a method in VASP, whose static constant erred by about 25% against measured oxides. That one was 1.6 to 1.8 times too high for five of nine films with much La or Zr, and only 0.4 to 0.6 of the four highest measured constants, those of Nb₂O₅, SrTa₂O₆, LaLuO₃ and a bismuth borate.", "electronic_dielectric_constant": 2.26, "static_dielectric_constant": 4.42, "mean_born_charges_e": {"Al": 2.57, "B": 2.23, "O": -1.61, "Si": 3.21}}, "run_times": ["r²SCAN+rVV10 relaxation, perturbation theory with a field and Allen–Feldman sums in our DFT code (99 atoms): 368 s on 16 vCPUs (AMD EPYC)."]}